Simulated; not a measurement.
{"material": "amorphous InGaZnO₄", "defect": "Al in place of Ga", "method": "These results are calculated by density functional theory, in the hybrid HSE06 unless a key names another functional. The film is modelled by 6 periodic cells, with no surface, which were chosen from 8 for a low energy and a wide gap. First the learned potential PET-MAD-S 1.6 quenched them from the melt at about 60 K/ps, with springs to keep hot anions from pairing. r²SCAN then aged each by keeping whichever of over 100 local disturbances lowered it, and r²SCAN+rVV10 relaxed it to zero stress. Plain r²SCAN then relaxed its atoms once more. Each site is a random Ga atom of a cell. The film only relaxes about the defect, and isn't melted or annealed with it, so an impurity that was there during growth may be bonded otherwise. Our plane-wave PAW DFT code relaxed each charge at fixed volume and spin, first in r²SCAN (500 eV) from distorted starts and from the neighbouring charges' structures, and then in HSE06 (450 eV) from the best of those, at the k-point (¼, ¼, ¼), with Γ too for the band edges. Spin–orbit coupling and zero-point motion are left out. Charged cells have Kumagai and Oba's correction, and vertical levels that of Gake et al., both in our own code, with the film's dielectric constants from perturbation theory in r²SCAN, at Γ in one to three of its cells.", "known_error": "In our tests, mostly on vacancies, H and main-group guests in oxides and nitrides, a site's thermodynamic level in HSE06 moved by 0.05 eV in VASP at the same structures (root mean square), by 0.2 in a cell four times as large, and by 0.2 with 60% more starts, which moved a mean of six sites by 0.1. Most hardly moved, and a few by 1 eV or more. Those starts moved HSE06's vertical levels by 0.4 eV, and formation energies in both HSE06 and r²SCAN by 0.2, apart from two sites in Si₃N₄. Where we compared them, HSE06's gaps of such cells lay from about 1.5 eV under measured ones (SiO₂ and AlN) to about 1 over (Nb₂O₅), so whether a level near an edge is in a real film's gap isn't settled.", "check_against_measurements": "In HSE06, eleven vertical levels in amorphous oxides were 0.9 eV from measured absorption, photoemission and detrapping energies (root mean square), which misses our bar of 0.6, though an absorption also has the attraction that these leave out. The error in a change was 1.2 eV, against 2.1 for predicting none. HSE06's thermodynamic levels in two silicate glasses failed against redox potentials in melts: under 80% of pairs were in order, and changes were worse than predicting none. A melt compensates each charge and these cells don't, and the errors follow the defect's charge, by about 1 eV for each unit.", "definitions": "A level is the Fermi level at which two relaxed charges are equal in energy, whatever barrier lies between them. A vertical level keeps the atoms of its first charge, and has no attraction between electron and hole. Each method's edges are its own highest filled and lowest empty levels of the same cell with nothing added. They can be tail states, and they and the film's own traps can lie on the miscoordinated atoms that a fast quench leaves. U is the level at which a charge gains an electron less that at which it loses one. It is given only at sites where every carrier is on or beside the defect, and the spin on the Al changes in both steps with no bond between anions made or broken, so its mean needn't be the difference of the mean levels. A carrier counts as spread if under about half of it lies in a sphere of 15 atoms' volume. So small a cell can't hold a shallow, hydrogen-like state. A state with no unpaired electron is spin-restricted. Each method has its own state of each charge, which is the lowest that it found, except that one with a spread carrier has to be 0.7 eV lower to count, and one with a carrier trapped elsewhere 0.5 eV. Charges that weren't tried can be lower, as the film itself can trap further carriers. A bond is any contact within 0.45 Å of the covalent radii's sum that no third atom bridges at over 80°. Formation energies have the Fermi level at the method's own valence edge, and exchange atoms with fcc Al and α-Ga. They leave out what the glass itself gained, where undoing the defect shows a gain. If the Al held all the change, its formal valence would be the charge plus 3. An atom's spin or share is that in its Voronoi cell.", "charges_tried": ["+1", "0", "−1"], "site": "4 of 6", "place_angstrom": [7.14, 2.9, 5.71], "bonds_of_the_Ga_that_was_there_in_r2scan": "O at 1.91, O at 1.91, O at 1.92, O at 1.95, O at 2.07 Å", "the_host_cells_atoms_by_number_of_bonds_in_r2scan": {"Ga": {"4": 9, "5": 5, "6": 1}, "In": {"5": 5, "6": 10}, "O": {"3": 24, "4": 36}, "Zn": {"4": 11, "5": 4}}, "structure_before_relaxing_made_from_the_r2scan_host": {"lattice_angstrom": [[10.903, -0.011, -0.027], [-0.012, 10.698, -0.102], [-0.027, -0.1, 10.955]], "positions_angstrom": {"Ga1": [5.69, 5.49, 4.15], "Ga2": [9.83, 1.01, 4.79], "Ga3": [9.52, 4.23, 11.1], "Ga4": [4.11, -0.54, 3.29], "Ga5": [3.78, 9.61, 0.17], "Ga6": [2.34, 6.7, 9.95], "Ga7": [9.78, 8.36, 5.24], "Ga8": [8.16, 7.44, -0.08], "Ga9": [10.02, 4.22, 5.88], "Ga10": [1.46, 1.82, 6.13], "Ga11": [1.55, 4.39, 7.52], "Ga12": [-0.01, 6.71, 0.47], "Ga13": [5.01, 8.21, 5.47], "Ga14": [5.27, 1.11, 8.09], "In15": [8.59, 1.51, 8.51], "In16": [2.72, 9.09, 8.07], "In17": [6.26, 4.55, 12.26], "In18": [7.21, 10.22, 10.59], "In19": [3.75, 6.66, 1.92], "In20": [1.58, 0.93, 1.96], "In21": [7.14, 10.53, 5.3], "In22": [9.68, 1.56, 0.81], "In23": [7.26, 4.57, 8.95], "In24": [11.16, 9.44, 10.3], "In25": [0.88, 8.36, 2.6], "In26": [9.12, 5.59, 3.28], "In27": [4.13, 5.8, 7.1], "In28": [4.2, 4.17, -1.23], "In29": [3.87, 2.98, 3.33], "O30": [9.85, 7.59, 10.16], "O31": [3.21, 2.49, 10.66], "O32": [10.76, 5.06, 7.33], "O33": [8.02, 0.63, 1.49], "O34": [9.54, 3.87, 1.92], "O35": [7.96, 1.67, 4.49], "O36": [6.08, 3.6, 10.45], "O37": [9.01, 0.54, 6.68], "O38": [3.69, 0.23, 8.37], "O39": [5.23, 7.38, 3.78], "O40": [9.3, 10.7, 9.89], "O41": [10.69, 9.85, 1.39], "O42": [1.63, 2.57, 7.81], "O43": [3.7, 7.79, 6.78], "O44": [4.45, 4.93, 2.85], "O45": [3.91, 9.66, 4.97], "O46": [2.21, 10.51, 0.02], "O47": [7.72, 8.63, 1.25], "O48": [5.56, 3.63, 4.93], "O49": [2.52, 4.99, 6.0], "O50": [9.61, 8.48, 7.1], "O51": [2.04, 9.99, 3.12], "O52": [8.32, 4.37, 5.25], "O53": [5.74, 2.71, 2.07], "O54": [2.07, 6.73, 3.03], "O55": [0.3, 5.04, -0.19], "O56": [-0.04, 4.95, 4.36], "O57": [3.71, 8.11, 9.82], "O58": [3.05, 5.4, 11.16], "O59": [10.59, 1.43, 3.07], "O60": [8.25, 6.23, 7.98], "O61": [0.65, 8.06, 4.85], "O62": [8.11, 5.48, 10.88], "O63": [6.79, 0.59, 8.94], "O64": [1.24, 7.59, 8.7], "O65": [5.65, 6.68, 0.85], "O66": [0.68, 2.01, 0.3], "O67": [3.73, 1.06, 2.41], "O68": [1.96, 3.17, 2.44], "O69": [5.79, 6.15, 5.9], "O70": [6.55, 8.85, 6.33], "O71": [7.79, 3.18, 7.49], "O72": [5.41, 5.67, 8.77], "O73": [10.7, 2.55, 5.58], "O74": [2.7, 5.26, 8.66], "O75": [1.02, 10.36, 8.58], "O76": [4.71, 2.93, 8.02], "O77": [8.9, 2.84, 10.13], "O78": [7.13, 5.43, 2.98], "O79": [0.73, 0.15, 5.84], "O80": [7.06, 8.27, 9.62], "O81": [9.15, 9.87, 4.26], "O82": [2.93, 2.13, 5.09], "O83": [6.08, 10.27, 3.39], "O84": [8.66, 7.05, 4.75], "O85": [10.09, 7.01, 2.05], "O86": [5.94, 1.32, 6.31], "O87": [4.17, 8.82, 1.79], "O88": [1.47, 7.77, 0.44], "O89": [5.23, 10.69, 0.02], "Zn90": [7.69, 8.19, 7.76], "Zn91": [10.29, 6.86, 8.16], "Zn92": [1.55, 6.1, 4.72], "Zn93": [0.2, 3.35, 3.21], "Zn94": [1.78, 3.77, 0.58], "Zn95": [10.51, 10.23, 7.29], "Zn96": [5.43, 7.18, 9.97], "Zn97": [4.33, 2.7, 6.2], "Zn98": [8.96, 9.74, 2.29], "Zn99": [1.98, 9.57, 5.04], "Zn100": [7.74, 6.07, 6.13], "Zn101": [6.83, 1.35, 2.84], "Zn102": [2.18, 1.23, 9.48], "Zn103": [4.72, 1.74, 0.7], "Zn104": [6.16, 8.3, 2.34], "Al105": [7.14, 2.9, 5.71]}}, "gap_in_hse06_ev": 2.78, "gap_in_r2scan_ev": 1.63, "levels": [{"charges": "+1/0", "above_valence_edge_in_hse06_ev": 0.62, "below_conduction_edge_in_hse06_ev": 2.16, "above_valence_edge_in_r2scan_ev": -0.11, "notes_on_hse06": ["Here the spin changes on the atoms beside the Al, and hardly on the Al itself."]}, {"charges": "0/−1", "above_valence_edge_in_hse06_ev": null, "below_conduction_edge_in_hse06_ev": null, "notes_on_hse06": ["Here there is no value, as a carrier is spread over the cell at charge −1."]}], "vertical_levels": [{"from_charge": "+1", "to_charge": "0", "above_valence_edge_in_hse06_ev": 2.42, "below_conduction_edge_in_hse06_ev": 0.37}], "states_in_hse06": [{"charge": "+1", "unpaired_electrons": 1, "carriers": "on or beside the defect", "lowest_of_the_charges_tried_at_fermi_levels": "below 0.62 eV", "formation_energy_in_r2scan_ev": -2.7, "correction_included_in_hse06_ev": 0.07, "bonds_of_the_added_Al": "O at 1.80, O at 1.82, O at 1.83, O at 1.88, O at 1.91 Å", "atoms_with_most_spin": [{"atom": "O71", "spin": 0.66, "from_the_added_atom_angstrom": 1.8, "bonds": "Al at 1.83, In at 2.20, In at 2.31 Å"}, {"atom": "O52", "spin": 0.31, "from_the_added_atom_angstrom": 1.9, "bonds": "Ga at 1.83, Al at 1.88, Zn at 2.02 Å"}], "other_minima": [{"uncorrected_energy_over_this_in_hse06_ev": 0.18, "unpaired_electrons": 1}], "unpaired_electrons_tried_in_either_method": [1], "starts": {"HSE06": 3, "r²SCAN": 12}, "largest_force_ev_per_angstrom": 0.018, "relaxed_positions_of_atoms_that_moved_over_0.15_angstrom": {"In22": [9.71, 1.56, 1.09], "In26": [9.15, 5.66, 3.13], "O34": [9.53, 3.77, 1.8], "O40": [9.28, 10.85, 9.96], "O52": [8.23, 4.18, 5.63], "O71": [7.44, 3.16, 7.38], "O77": [8.92, 3.24, 9.64], "O78": [7.2, 5.2, 3.09], "Al105": [6.99, 2.76, 5.65]}}, {"charge": "0", "unpaired_electrons": 0, "lowest_of_the_charges_tried_at_fermi_levels": "above 0.62 eV", "formation_energy_in_r2scan_ev": -2.81, "bonds_of_the_added_Al": "O at 1.83, O at 1.84, O at 1.85, O at 1.87, O at 2.01 Å", "unpaired_electrons_tried_in_either_method": [0], "starts": {"HSE06": 1, "r²SCAN": 7}, "largest_force_ev_per_angstrom": 0.014}, {"charge": "−1", "unpaired_electrons": 1, "carriers": "some spread over the cell", "bonds_of_the_added_Al": "O at 1.83, O at 1.84, O at 1.85, O at 1.87, O at 2.01 Å", "atoms_with_most_spin": [{"atom": "In16", "spin": 0.04, "from_the_added_atom_angstrom": 6.8, "bonds": "O at 2.08, O at 2.08, O at 2.18, O at 2.19, O at 2.23 Å"}], "unpaired_electrons_tried_in_either_method": [1], "starts": {"HSE06": 2, "r²SCAN": 10}, "largest_force_ev_per_angstrom": 0.014}]}